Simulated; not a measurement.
{"formula": "Hg2SO4", "space_group": "P2/c", "property": "Seebeck coefficient against doping and temperature", "of": {"carriers": "holes"}, "method": {"name": "Boltzmann equation at a constant relaxation time, on HSE06's bands with spin–orbit coupling, as our own script fitted them to its levels and r²SCAN's", "program": "The DFT code and BoltzTraP2 26.3.1", "known_error": "In our only tests with gaps over 1 eV in r²SCAN, on three oxides and TiCoSb, whose gaps reach 2.2 eV, it fell short of all 14 measured coefficients, typically by a third. Our checks add no k-points between the lines that a note describes, so a value can occasionally be off by several times what they show, above all where many bands cross near an edge, as in a supercell."}, "notes": ["Each mass is that of one parabolic band with as many holes and the same conductivity or Seebeck coefficient.", "The values without an axis are for grains of all orientations side by side. In so low a symmetry the axes are the conductivity's principal ones, which are found anew at each doping and temperature.", "While one sign of carrier conducts, the coefficient depends on how the relaxation time changes with energy, and not on its length. The second set of values has scattering in proportion to the density of states, which in doped crystals missed measurements by more, nearly always falling short, and sometimes had the wrong sign.", "The highest power factor is sought among the dopings of 10¹⁷ to 10²¹ per cm³ that give the coefficient the carriers' own sign, and leave the Fermi level within 0.5 eV of the gap.", "Doping only moves the Fermi level in the static crystal's bands, which is crude at 10²¹ per cm³. Phonon drag and polarons are left out, and whether the crystal can be so doped or so heated isn't calculated.", "The remaining notes are on the crystal's structure and ground state.", "The gap in r²SCAN+rVV10 is typically 20 to 30% too narrow, by our tests."], "values": {"net_doping_per_cm3": [1e+18, 1e+19, 1e+20, 1e+21], "seebeck_coefficient_microvolt_per_K": {"300 K": [423, 231, 82, 25], "600 K": [516, 320, 144, 49], "900 K": [573, 376, 190, 72]}, "seebeck_coefficient_with_scattering_by_density_of_states_microvolt_per_K": {"300 K": [376, 185, 47, -2], "600 K": [461, 266, 94, -3], "900 K": [512, 315, 130, 1]}, "seebeck_coefficient_by_axis_microvolt_per_K": {"best conducting": {"300 K": [423, 230, 81, 24], "600 K": [515, 319, 142, 45], "900 K": [570, 373, 187, 63]}, "second": {"300 K": [425, 232, 84, 28], "600 K": [520, 324, 148, 57], "900 K": [580, 383, 198, 86]}, "third": {"300 K": [null, null, 80, 25], "600 K": [514, 318, 142, 50], "900 K": [572, 375, 190, 71]}}, "conductivity_over_relaxation_time_1e18_per_ohm_m_s": {"300 K": [0.051, 0.51, 4.6, 27], "600 K": [0.047, 0.47, 4.4, 27], "900 K": [0.043, 0.43, 4.0, 26]}, "conductivity_over_relaxation_time_by_axis_1e18_per_ohm_m_s": {"best conducting": {"300 K": [0.084, 0.83, 7.5, 42], "600 K": [0.076, 0.76, 7.0, 42], "900 K": [0.069, 0.68, 6.4, 40]}, "second": {"300 K": [0.043, 0.43, 3.9, 25], "600 K": [0.04, 0.4, 3.8, 26], "900 K": [0.037, 0.37, 3.6, 26]}, "third": {"300 K": [null, null, 2.4, 14], "600 K": [0.025, 0.25, 2.3, 14], "900 K": [0.022, 0.22, 2.1, 14]}}, "fermi_level_below_the_valence_band_top_eV": {"300 K": [-0.06, 0.0, 0.12, 0.46], "600 K": [-0.18, -0.06, 0.1, 0.45], "900 K": [-0.33, -0.14, 0.06, 0.42]}, "conductivity_mass_in_electron_masses": {"300 K": [0.55, 0.55, 0.61, 1.0], "600 K": [0.6, 0.6, 0.65, 1.0], "900 K": [0.66, 0.66, 0.7, 1.1]}, "seebeck_mass_in_electron_masses": {"300 K": [0.58, 0.58, 0.61, 0.85], "600 K": [0.6, 0.6, 0.62, 0.83], "900 K": [0.62, 0.62, 0.63, 0.82]}, "highest_power_factor_over_relaxation_time_1e10_W_per_m_K2_s": {"300 K": 3.3, "600 K": 9.0, "900 K": 15}, "doping_at_that_power_factor_per_cm3": {"300 K": 4e+19, "600 K": 1e+20, "900 K": 2e+20}, "seebeck_coefficient_at_that_power_factor_microvolt_per_K": {"300 K": 135, "600 K": 141, "900 K": 145}, "gap_of_these_bands_eV": 3.15}, "structure": {"cell": {"a": 6.309, "b": 4.366, "c": 8.332, "beta": 92.38}, "sites": [["Hg", "4g", 0.3089, 0.061, 0.0267], ["S", "2e", 0, 0.4402, 0.25], ["O", "4g", 0.0025, 0.2343, 0.1043], ["O", "4g", 0.1961, 0.3811, 0.7595]], "relaxed_in": "r²SCAN+rVV10", "starting_structure": "a measured one from the Crystallography Open Database"}, "ground_state": {"method": "r²SCAN+rVV10", "program": "dft", "energy_above_hull_meV_per_atom": 0, "magnetic_order": "none"}, "notes_on_the_results": {"notes": ["The bands are r²SCAN's, corrected by a fit to HSE06's own levels at 38 k-points. Near the edges the fit misses a point that is left out of it by about 6 meV, on average.", "The bands have a gap of 3.15 eV, against a gap of 2.42 eV in r²SCAN with spin–orbit coupling.", "Within 0.3 eV of their top, the valence bands have maxima at the zone-boundary point k = (0.5, 0.5, 0) (one valley). Here k is in the reciprocal axes of the conventional cell. Valleys with a barrier of under 15 meV between them count as one. Where two bands cross, the interpolation can make the crossing look like a valley.", "The sums count the calculated bands' states within 1.2 eV of the band edges, with BoltzTraP2's limit on the Fermi function's argument (fd._FD_XMAX) set to 60. For the second set, our script finds the mean squared velocity at each energy in bins of 0.005 meV, on up to eight randomly shifted k-meshes.", "BoltzTraP2 interpolated the bands from 800 k-points that symmetry leaves distinct, and misses further points near the edges by about 1 meV. The crystal's lattice planes lie up to 8.3 Å apart, so each k-point near a band edge was put on a line of 12 across the zone, at right angles to those planes. As a check, the sums were repeated with lines of half as many, and with a Fourier series that is smoother from one line to the next, each time with other random shifts. That changes the given tables of Seebeck coefficients and conductivities by 4% or less, with a coefficient's size taken as at least 86 μV/K and at most 500. Any that it changes by over 5%, or doesn't give, is null, as is an axis's coefficient wherever its conductivity is. So is any mass or power factor that rests on one, or itself changes by over 10%, or whose best doping isn't settled."]}, "run_times": {"this_property": ["r²SCAN single point, 2 runs (14 atoms): 8 s (48 k-points) and 19 s (180 k-points) on 4 vCPUs (AMD EPYC).", "r²SCAN single point with band energies (14 atoms, 48 k-points, bands at 96 k-points): 8 s on 16 vCPUs (AMD EPYC).", "r²SCAN single point with band energies, 2 runs (14 atoms, 48 k-points): 11 s (bands at 26 k-points) and 12 s (bands at 24 k-points) on 4 vCPUs (AMD EPYC).", "r²SCAN+SOC single point with band energies, 8 runs (14 atoms, 48 k-points): from 12 s (bands at 11 k-points) to 27 s (bands at 62 k-points) on 16 vCPUs (AMD EPYC), summing to 2.5 min.", "Gaussian-process model of a hybrid's correction to the bands, 3 runs: 1 to 2 s each on 4 vCPUs, summing to 4 s.", "HSE06+SOC single point with band energies, 2 runs (14 atoms, 18 k-points, light settings): 77 s (bands at 12 k-points) and 98 s (bands at 18 k-points) on 16 vCPUs (AMD EPYC).", "r²SCAN+SOC single point with band energies, 5 runs (14 atoms, 48 k-points, bands at 100 k-points): 54 to 71 s each on 16 vCPUs (Intel Xeon), summing to 5.5 min.", "BoltzTraP2, band interpolation and Boltzmann transport, 3 runs (14 atoms, 5 bands): from 14 s to 17 s (both of those: 800 irreducible k-points) on 4 vCPUs (AMD EPYC), summing to 46 s.", "BoltzTraP2, band interpolation and search for valleys (14 atoms, 5 bands, 306 irreducible k-points): 5 s on 4 vCPUs (AMD EPYC).", "Together these used 3.1 vCPU-hours."]}}